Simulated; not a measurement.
{"formula": "In2HfF6", "space_group": "P-3m1", "property": "Bader charges", "method": {"name": "r²SCAN+rVV10, with Bader's analysis of the density", "program": "our DFT code", "known_error": "In our tests on over 100 crystals, our DFT code's and VASP's mean charges of an element differed by 0.01 e in the median, and by about 0.3 e at most, in perchlorates, where our DFT code's match a calculation with all the electrons."}, "notes": ["A Bader charge is not an oxidation state: in a salt it's usually smaller, and in an alloy it also counts how the atoms share the space.", "Our own script averages the atoms' charges, and gives any maximum of the density on a bond between two like atoms of a non-metal or metalloid to those atoms.", "The values leave out spin–orbit coupling.", "The remaining notes are on the crystal's structure and ground state.", "The gap of a halide in r²SCAN+rVV10 is typically 25 to 35% too narrow, by our tests."], "caution": "The crystal's structure or ground state is in some doubt; see the notes after the results.", "structure": {"cell": {"a": 6.083, "c": 4.861}, "sites": [["In", "2d", "1/3", "2/3", 0.5746], ["Hf", "1a", 0, 0, 0], ["F", "6i", 0.1567, 0.8433, 0.234]], "relaxed_in": "r²SCAN+rVV10", "starting_structure": "a calculated one from the Alexandria database"}, "values": {"mean_charges_e": {"In": 0.94, "Hf": 2.9, "F": -0.8}, "mean_basin_volumes_Å3": {"In": 26.6, "Hf": 9.7, "F": 15.5}}, "ground_state": {"method": "r²SCAN+rVV10", "program": "our DFT code", "energy_above_hull_meV_per_atom": 69, "magnetic_order": "none"}, "notes_on_the_results": {"notes": ["The remaining notes are on the crystal's structure and ground state.", "Started from a learned potential's guess instead, DFT relaxes the crystal into another form, with space group P-3m1 and 20.07 Å³ per atom, which is 3 meV per atom lower.", "Another structure of this formula, one from Alexandria in space group C2/m, lies 6 meV per atom below the crystal."]}, "run_times": {"this_property": ["Our DFT code, r²SCAN+rVV10 single point with Bader charges (9 atoms, 252 k-points): 15 s on 4 vCPUs (AMD EPYC)."]}}